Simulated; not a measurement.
{"formula": "LaScO3", "space_group": "Pnma", "property": "point defect", "of": {"defect": "La on Sc's site"}, "method": {"name": "HSE06 supercell at one k-point, with the atoms held where r²SCAN left them after a search in PBEsol, and corrected for its size", "program": "VASP 6.6.1, with our DFT code for the band gap and the permittivities, and pydefect 0.10.1 for the correction", "known_error": "This sort of defect wasn't checked systematically, but donors' levels deeper than 0.1 eV were 0.3 eV from measured ones on average, and anion vacancies' 0.5 eV; it binds localised holes less deeply than our study in r²SCAN, by up to 2 eV in the widest gaps."}, "notes": ["Charges from +2 to −2 were calculated, in a supercell of 80 atoms whose images lie 11.4 Å apart. There, at one mean-value k-point, away from Γ, VASP relaxed 15 defect structures with PBEsol, and then, with r²SCAN, the best at each charge that the defect held. A relaxation stops, often at its first step in the second functional, once it is predicted to gain under 4 meV more in the first or 8 meV in the second, and that gain is counted. One that runs out of steps may have up to 50 meV left. The size correction (after Kumagai and Oba) uses a static permittivity of 29 to 31 by axis.", "An electron that might trap itself beside it wasn't sought. This La has no valence electron left to give once the defect's charge is 0, so at +2 the further holes are on the host's atoms, some of which may have formed a new bond. Only the nearest neighbours are listed, so longer bonds may be left out.", "The remaining notes are on the crystal's structure and ground state.", "The gap in r²SCAN is typically 20 to 30% too narrow, by our tests."], "caution": "Some of these results are doubtful; see the notes after them.", "values": {"host_band_gap_eV": 5.85, "stable_charges": [2, 1, 0], "transition_levels": [{"charges": "+2/+1", "above_valence_band_eV": 0.15, "below_conduction_band_eV": 5.7}, {"charges": "+1/0", "above_valence_band_eV": 0.44, "below_conduction_band_eV": 5.41}]}, "structure": {"cell": {"a": 5.796, "b": 8.097, "c": 5.678}, "sites": [["La", "4c", 0.0438, 0.25, 0.4891], ["Sc", "4a", 0, 0, 0], ["O", "4c", 0.4679, 0.25, 0.598], ["O", "8d", 0.2042, 0.5522, 0.7043]], "relaxed_in": "r²SCAN", "starting_structure": "a measured one from the Crystallography Open Database"}, "ground_state": {"method": "r²SCAN", "program": "our DFT code", "energy_above_hull_meV_per_atom": 0, "magnetic_order": "none"}, "notes_on_the_results": {"notes": ["VASP then ran HSE06 on three of the defect's structures and on the perfect cell, with the atoms held. Those are the states that were stable in r²SCAN or might become so, and the hybrid hasn't tested any other charge. The valence-band top is the perfect cell's highest level, moved by r²SCAN's step from its k-point to the true top, and the gap of 5.8 eV is HSE06's by our DFT code.", "As the Fermi level rises through the gap, the defect's charge goes from +2 to +1, then 0. (+2/+1) lies 0.15 eV above the valence-band top and 5.70 eV below the conduction-band bottom. (+1/0) lies 0.44 eV above the valence-band top and 5.41 eV below the conduction-band bottom. No negative state was found to be stable in the gap.", "Counting from the valence-band top, the study from r²SCAN's energies, in the same gap, has (+1/0) at 0.69 eV. That study's energy at a charge of +1 isn't plain r²SCAN's, whose self-interaction tends to spread a carrier. The trapped hole's energy is taken from its orbital, as calculated in the same structure without that carrier.", "At a charge of 0, it has 6 O at 2.30 to 2.33 Å, where Sc had 6 O at 2.11 Å. At a charge of +1, with one unpaired electron and 83% of the atoms' spin on two O, it has 6 O at 2.29 to 2.38 Å, where Sc had 6 O at 2.11 Å. At a charge of +2, it has 6 O at 2.22 to 2.40 Å, where Sc had 6 O at 2.11 Å, and 2 O atoms have moved 0.8 to 1.0 Å off their sites.", "At a charge of +2, HSE06 leaves a force of 0.8 eV/Å, net of any in the perfect cell, on an atom, so that state might gain up to some tenths of an eV by relaxing. With self-interaction taken out, the study in r²SCAN traps a hole 0.69 eV from the valence-band top, at a charge of +1. Methods can differ by half an eV or more on such a carrier, even on one structure.", "Where La has a partly filled d or f shell, its levels are less sure, since its structures and spins are r²SCAN's, and a hybrid too can misplace such a shell. Much of the conduction-band bottom lies on La, whose 4f levels r²SCAN misplaces, so the defect's levels are less sure than usual. That near the valence-band top, and at so high a charge, (+2/+1) may not lie in the gap at all, given the error of the correction for the cell's size.", "In the study in r²SCAN, the last hole at a charge of +2 is bound hardly more deeply, if at all, than one that traps itself in the perfect crystal, which gains 0.35 eV with its self-interaction avoided. So it may belong or pass to the host, and that charge may not be stable. HSE06 often makes so wide a gap too narrow, by a few tenths of an eV or, in the widest, by over 2 eV, so levels may lie further from one edge or both than is given, and one just inside the true gap may be missed."]}, "run_times": {"this_property": ["Our DFT code, r²SCAN single point (20 atoms, 36 k-points): 10 s on 4 vCPUs (AMD EPYC).", "Our DFT code, HSE06 single point with band energies (20 atoms, 24 k-points, bands at 4 k-points): 71 s on 16 vCPUs (AMD EPYC).", "Our DFT code, r²SCAN single point with band energies (20 atoms, 90 k-points, bands at 4 k-points): 12 s on 4 vCPUs (AMD EPYC).", "Our DFT code, r²SCAN DFPT Γ-point phonons, permittivity and Born charges with their ground state (20 atoms, 36 k-points, further k-points of its own for the field's response): 31 s on 16 vCPUs (AMD EPYC).", "pydefect, finite-size charge corrections, 22 runs: 2 to 4 s each on 4 vCPUs, summing to 59 s.", "Its runs, timed or not, include those on the perfect crystal, and the semilocal search for the defect's structures."]}}